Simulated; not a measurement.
{"formula": "TiPdPb", "space_group": "F-43m", "property": "spin–orbit splittings at the band edges", "method": {"name": "r²SCAN with spin–orbit coupling", "program": "dft", "known_error": "In our tests on 11 semiconductors with no atom heavier than tellurium, r²SCAN's split-off energies were typically 5% under the measured ones (in Carrier and Wei, arXiv:cond-mat/0403409), while its gaps are usually too narrow, and its spin splittings have had only one test against measurement (Sakano et al., arXiv:1205.3005)."}, "notes": ["The bands, and so the gap, were made self-consistent with spin–orbit coupling, with no atom moved.", "Coordinates of k are in the reciprocal axes of the conventional cell.", "The remaining notes are on the crystal's structure and ground state.", "Without spin–orbit coupling, the gap in r²SCAN of a compound of Pb, Bi or Po can be far wider than the real one, as it is in PbTe and Bi₂Te₃."], "values": {"r²SCAN_gap_without_the_coupling_eV": 0.44, "r²SCAN_gap_with_the_coupling_eV": 0.42, "valence_top_at": "Γ", "conduction_bottom_at": "near k = (1, 0.06, 0)", "valence_split_off_energy_eV": 0.12, "valence_spin_splitting_meV": 0, "conduction_spin_splitting_meV": 48, "conduction_spin_splitting_coefficient_α_eV_Å": 0.44}, "structure": {"cell": {"a": 6.268}, "sites": [["Ti", "4a", 0, 0, 0], ["Pd", "4c", 0.25, 0.25, 0.25], ["Pb", "4b", 0.5, 0.5, 0.5]], "relaxed_in": "r²SCAN", "starting_structure": "a calculated one from the Alexandria database"}, "ground_state": {"method": "r²SCAN", "program": "dft", "energy_above_hull_meV_per_atom": 0, "magnetic_order": "none"}, "notes_on_the_results": {"notes": ["Without the coupling, the valence edge at Γ is a threefold level. With it, the edge there is fourfold, counting spins, and a twofold level lies 120 meV lower, which is the split-off energy.", "Without the coupling, the conduction edge isn't a threefold level that lies clear of the other bands, so it gets no split-off energy.", "Spins at the valence edge: the band's two branches lie within 1 meV of each other. At Γ the level is fourfold, or nearly, so no one linear coefficient describes it.", "Spins at the conduction edge: the band's two branches lie 48 meV apart. The edge lies 0.056 Å⁻¹ from X, where time reversal makes them meet, and 8.8 meV lower than the band there. Near X they part by 2αk, with a linear coefficient α of 0.44 eV Å across [1 0 0] and next to nothing along it. The spins turn the opposite way to k as k goes round the point, in Dresselhaus's pattern. Their component along any one axis makes up at most 50% of their squared length, with each direction of k weighted by its splitting squared. The points that are equivalent to it, or nearly, have other axes, and over them all the share is 33%. Rashba's pattern makes up 0% of the spins' squared length, with the same weights."]}, "run_times": {"this_property": ["r²SCAN+SOC single point with band energies (3 atoms, 6×6×6 k-mesh, with a search for the band edges over many further k-points): 8 s on 4 vCPUs (Intel Xeon)."]}}